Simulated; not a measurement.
{"formula": "Mg3InGa7", "space_group": "Cmcm", "property": "plasma frequency and Fermi velocity", "method": {"name": "r²SCAN", "program": "The DFT code and BoltzTraP2 26.3.1", "known_error": "In our tests on 28 metals, its plasma frequencies missed the measured ones by 13% in the median and were mostly too high, most of all in the magnets Fe and FeSn, at 1.7 and 2.6 times the measured."}, "notes": ["BoltzTraP2 interpolated the bands from 4264 irreducible k-points. The sums over the Fermi surface are at 300 K, without spin–orbit coupling. The plasma frequency is Drude's, unscreened. All electrons are taken to have one mean free path λ, which isn't calculated. Correlations that make electrons heavier are left out."], "caution": "The crystal's structure or ground state is in some doubt; see the notes after the results.", "structure": {"cell": {"a": 4.105, "b": 19.721, "c": 10.88}, "sites": [["Mg", "4c", 0, 0.2077, 0.25], ["Mg", "8f", 0, 0.0685, 0.5983], ["In", "4c", 0, 0.0639, 0.25], ["Ga", "4c", 0, 0.3571, 0.25], ["Ga", "8f", 0, 0.2158, 0.6204], ["Ga", "8f", 0, 0.3336, 0.5137], ["Ga", "8f", 0, 0.457, 0.5854]], "relaxed_in": "r²SCAN", "starting_structure": "a calculated one from the Alexandria database"}, "values": {"plasma_frequency_eV": 4.61, "rms_fermi_velocity_1e5_m_per_s": 7.72, "resistivity_times_mean_free_path_1e-16_ohm_m2": 19.0, "lowest_plasma_frequency_eV": 3.47, "highest_plasma_frequency_eV": 5.52, "resistivity_times_mean_free_path_along_best_axis_1e-16_ohm_m2": 13.6, "resistivity_times_mean_free_path_along_worst_axis_1e-16_ohm_m2": 30.1}, "ground_state": {"method": "r²SCAN", "program": "dft", "energy_above_hull_meV_per_atom": 103, "magnetic_order": "none"}, "notes_on_the_results": {"notes": ["The plasma frequency is 5.52 eV along a, 4.62 along c and 3.47 along b, with a root mean square of 4.61. On their own k-mesh, these sums have 0.27 states per eV and atom at the Fermi level.", "The resistivity times λ is 13.6 × 10⁻¹⁶ Ω m² along a, 19.5 along c and 30.1 along b, with a harmonic mean of 19.0.", "The remaining notes are on the crystal's structure and ground state.", "The crystal's relaxation moved far from the starting structure."]}, "run_times": {"this_property": ["r²SCAN single point with band energies, 14 runs (22 atoms, 120 k-points): from 26 s (bands at 45 k-points) to 4.5 min (bands at 1,422 k-points) on 16 vCPUs (Intel Xeon), summing to 29 min.", "BoltzTraP2, band interpolation and Boltzmann transport, 5 runs (22 atoms, 12 bands): from 6 s (45 irreducible k-points) to 17 s (1,576 irreducible k-points) on 4 vCPUs, summing to 52 s.", "BoltzTraP2, band interpolation and Boltzmann transport (22 atoms, 12 bands, 4,264 irreducible k-points): 1.7 min on 32 vCPUs (AMD EPYC).", "Together these used 8.8 vCPU-hours."]}}